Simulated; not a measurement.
{"material": "amorphous Hf₆₆Si₂₁Al₁₃ oxynitride with 10% N", "nominal_atomic_percent": {"Al": 4.57, "Hf": 23.22, "N": 6.48, "O": 58.34, "Si": 7.39}, "how_its_cells_were_made": "The learned potential PET-MAD-S 1.6 cooled 6 melts of about 100 atoms (starting temperature 4100 to 4400 K) at 89 to 97 K/ps, with its pressure corrected to DFT's, to 45% of their starting temperature, and then to 300 K in a few ps. VASP, in r²SCAN+rVV10 without spin, then relaxed each glass's atoms and volume at 0 K. Springs kept the hot anions from pairing. So fast a quench leaves more disorder than a real glass has, and the composition may really crystallise or unmix.", "cell": "Number 1 of 6. One cell's values scatter about the glass's.", "atoms_in_the_cell": {"Al": 4, "Hf": 23, "N": 6, "O": 57, "Si": 7}, "structure": {"method": "A learned potential's quench, last relaxed in r²SCAN+rVV10 by our DFT code.", "cubic_cell_side_angstrom": 10.613, "positions_angstrom": {"Al": [[5.32, 0.26, 5.67], [2.38, 2.14, 3.49], [5.68, 5.03, 0.77], [9.42, 2.48, 2.95]], "Hf": [[1.31, 10.0, 2.43], [5.23, 5.77, 4.64], [4.1, 7.53, 1.71], [7.6, 10.02, 7.84], [0.79, 2.7, 8.66], [6.24, 2.46, 9.4], [6.1, 8.18, 10.02], [0.51, 1.08, 5.81], [7.22, 7.95, 2.51], [1.96, 5.2, 1.41], [6.87, 5.66, 8.1], [2.58, 9.04, 5.07], [3.53, 5.14, 9.2], [3.33, 2.3, 0.5], [3.33, 2.81, 6.22], [8.87, 5.66, 10.6], [4.57, 10.52, 2.71], [8.03, 0.42, 4.5], [10.56, 4.28, 5.98], [9.56, 8.84, 10.31], [3.09, 0.25, 8.51], [5.87, 2.72, 3.26], [4.38, 7.6, 7.34]], "N": [[2.0, 1.54, 7.29], [5.57, 7.2, 3.39], [3.35, 7.15, 5.48], [3.04, 9.02, 2.72], [8.46, 9.16, 3.68], [5.2, 6.41, 8.92]], "O": [[8.67, 7.57, 0.96], [1.03, 9.62, 6.42], [6.02, 0.72, 4.04], [4.6, 1.37, 6.79], [5.94, 8.8, 8.07], [8.54, 4.67, 6.38], [7.05, 4.72, 10.09], [1.44, 2.86, 4.97], [9.74, 4.04, 3.76], [10.2, 2.49, 6.89], [10.06, 2.37, 1.37], [2.38, 3.4, 2.2], [8.12, 6.83, 9.06], [5.56, 4.48, 2.47], [9.32, 10.49, 6.22], [2.72, 6.16, 3.05], [5.94, 6.47, 6.39], [9.96, 1.21, 4.03], [4.54, 1.2, 9.65], [1.07, 4.45, 7.57], [7.7, 2.21, 0.08], [4.26, 9.94, 4.68], [3.47, 4.65, 5.0], [10.6, 5.54, 1.65], [0.15, 7.3, 9.71], [3.91, 5.67, 0.73], [2.11, 7.26, 0.63], [9.14, 6.66, 3.64], [9.56, 9.15, 8.22], [6.32, 3.99, 5.02], [8.19, 5.04, 1.83], [7.75, 2.07, 3.02], [2.63, 0.94, 2.0], [3.91, 4.01, 7.69], [9.73, 3.93, 9.91], [7.8, 2.04, 5.77], [2.64, 6.93, 8.59], [9.97, 1.47, 9.44], [1.92, 9.35, 9.36], [2.08, 4.05, 10.24], [3.52, 9.4, 7.04], [1.8, 0.43, 4.26], [5.0, 1.72, 1.72], [0.58, 8.61, 3.86], [6.66, 3.63, 7.67], [7.65, 9.52, 9.92], [9.68, 7.87, 5.86], [0.01, 9.8, 0.99], [3.99, 2.2, 4.24], [6.15, 6.81, 0.91], [7.05, 1.12, 8.27], [5.96, 9.36, 1.86], [4.33, 8.65, 10.61], [4.78, 3.68, 10.37], [0.93, 5.74, 4.98], [6.81, 10.05, 5.99], [2.02, 1.48, 9.87]], "Si": [[9.29, 2.42, 10.56], [1.74, 7.78, 9.73], [2.48, 5.93, 4.67], [9.45, 5.32, 2.79], [10.14, 9.15, 6.73], [9.66, 8.12, 4.22], [7.4, 3.49, 6.19]]}}, "density": {"method": "The volume that VASP's r²SCAN+rVV10 gave after the learned potential's quench.", "known_error": "It was 4% from the measured density (root mean square) in 45 oxide glasses and dense films.", "g_per_cm3": 7.51}, "thermal_conductivity": {"method": "Calculated by the harmonic theory of Allen and Feldman, in r²SCAN+rVV10 without spin, by our plane-wave PAW DFT code. That relaxed the cell's atoms again at its volume, to 0.003 eV/Å, and found its force constants by perturbation theory, at 500 eV and Γ. They were interpolated to 4×4×4 wavevectors, with the long-ranged forces of the Born charges. A mode's diffusivity sums its couplings to the others by the heat flux, and we gave that sum's delta function a Gaussian's standard deviation of 1.3 meV, which is four spacings of the lower half of the modes. The modes have Bose–Einstein statistics, and the structure is frozen at every temperature. Anharmonicity, the long free paths of sound waves, any electrons' heat and a film's interfaces are left out.", "known_error": "It usually reads low, and it failed its check on films. For about 55 bulk oxide glasses at room temperature, it gave a median 0.8 of the measured value, and 0.65 to 1.1 for eight in ten. About a quarter of those were measured as diffusivities, which we multiplied by our own heat capacities. For 19 oxide and nitride films the median was 0.8 too, but that range was 0.5 to 1.6, and it predicted the changes between one laboratory's films no better than assuming none. In–Zn and In–Ga–Zn oxides read 0.45 to 0.75, and no oxide of Hf or Zr could be checked. Other temperatures are nearly unchecked, and the cold values can be much lower still, as Si₃N₄'s was at 100 K.", "at_300_k_w_per_m_k": 0.686, "along_x_y_and_z_at_300_k_w_per_m_k": [0.672, 0.656, 0.73], "by_temperature_w_per_m_k": {"100 K": 0.333, "150 K": 0.459, "200 K": 0.557, "250 K": 0.631, "300 K": 0.686, "400 K": 0.758, "500 K": 0.799, "600 K": 0.825}}, "dielectric_response": {"method": "Perturbation theory in r²SCAN+rVV10 by our DFT code, on a shifted 2×2×2 mesh, with the ions' part from the harmonic modes at Γ. One soft mode can dominate that part in a cell.", "known_error": "These weren't themselves checked against measurements. In 356 oxide cells both constants were a median 2% above those of a method in VASP, whose static constant erred by about 25% against measured oxides. That one was 1.6 to 1.8 times too high for five of nine films with much La or Zr, and only 0.4 to 0.6 of the four highest measured constants, those of Nb₂O₅, SrTa₂O₆, LaLuO₃ and a bismuth borate.", "electronic_dielectric_constant": 3.98, "static_dielectric_constant": 15.4, "mean_born_charges_e": {"Al": 3.0, "Hf": 4.74, "N": -2.89, "O": -2.25, "Si": 3.5}}, "run_times": ["r²SCAN+rVV10 relaxation, perturbation theory with a field and Allen–Feldman sums in our DFT code (97 atoms): 665 s on 16 vCPUs (AMD EPYC)."]}